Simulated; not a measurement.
{"formula": "YbAu3", "space_group": "Pmmn", "property": "orbital make-up of the electronic states", "method": {"name": "r²SCAN, with Löwdin's projections of the states", "program": "our DFT code", "known_error": "In our tests on 61 crystals, our DFT code and VASP agreed within 0.05 eV on a centre and 1 point on a share nine times in ten, but another choice of orbitals often changes a share by 10 to 60% of itself, and typically moves a centre by 0.1 eV, or by 0.3 for an early metal's d and 0.7 for a metal's p."}, "notes": ["Our DFT code projects the states on free atoms' orbitals, made orthogonal by Löwdin's method, and our own script averages over energy, so counts and shares are approximate.", "A shell's centre is the mean energy of the middle 80% of its filled states, over all its element's atoms, and its marks are the means around their 10% and 90% points. Its count includes its share of the bonds, so a formally empty shell has one too.", "Energies are from the Fermi level, and states are counted down to −12 eV, or −17 for Yb 5d. A shell may have gaps between its marks, so its centre is a mean and needn't be a level. Weight in a distant band can pull a mark far out, and the centre too.", "Densities of states are of both spins, and are converged to about 5%, except beside narrow peaks and in dips. Those at the Fermi level are averaged over about 0.1 eV, so beside a steep edge they take in its tail.", "The rest of the states lies in shells that aren't named, such as most elements' outer s, or in no orbital, as between the atoms. Most metals' empty p shells aren't projected on, so their neighbours' counts and shares take in part of that weight.", "The d shell of Yb is wide enough to take in part of the neighbours' states, so its weight in the filled states and at the Fermi level can be too high.", "These states are calculated without spin–orbit coupling, which would split Au 5d and Yb 4f.", "The remaining notes are on the crystal's structure and ground state.", "r²SCAN binds trivalent Yb too weakly, by about 0.6 eV for each Yb atom beyond its usual error, and divalent YbCl₂ by 0.4, in our tests against measurement. It also puts Yb's filled 4f levels too high, which narrows the gap of a compound of divalent Yb or closes it."], "caution": "The crystal's structure or ground state is in some doubt; see the notes after the results.", "values": {"filled_shells": {"Yb 5d": {"electrons_per_atom": 2.2, "centre_eV": -3.67, "lower_mark_eV": -6.5, "upper_mark_eV": -0.6}, "Yb 4f": {"electrons_per_atom": 13.6, "centre_eV": -0.61, "lower_mark_eV": -0.9, "upper_mark_eV": -0.3}, "Au 5d": {"electrons_per_atom": 9.7, "centre_eV": -4.49, "lower_mark_eV": -5.9, "upper_mark_eV": -3.0}}, "states_at_the_fermi_level_per_eV_per_atom": null, "mean_states_per_eV_per_atom_in_ranges_from_the_fermi_level": {"−1.5 to 0 eV": 2.57, "−0.3 to 0 eV": null, "0 to 0.3 eV": 0.58, "0 to 1.5 eV": 0.39}, "shares_at_the_fermi_level_percent": {"Yb 4f": 75, "Yb 5d": 10, "Au 5d": 4, "the rest": 11}, "states_at_the_fermi_level_per_eV_per_atom_of_its_element": null}, "structure": {"origin_choice": 2, "cell": {"a": 4.963, "b": 6.095, "c": 5.191}, "sites": [["Yb", "2a", 0.25, 0.25, 0.1598], ["Au", "2b", 0.25, 0.75, 0.177], ["Au", "4e", 0.25, -0.0041, 0.6659]], "relaxed_in": "r²SCAN", "starting_structure": "a measured one from the Crystallography Open Database"}, "ground_state": {"method": "r²SCAN", "program": "our DFT code", "energy_above_hull_meV_per_atom": 0, "magnetic_order": "antiferromagnetic", "kind_of_order_is_decided_in_this_method": false}, "notes_on_the_results": {"notes": ["No value is given for the states at the Fermi level, since the states vary too steeply with energy there for an average to describe them.", "No value is given for the mean density of states from −0.3 to 0 eV, since the k-mesh may be too coarse for it.", "Within 1.5 eV of the Fermi level the density of states, per eV and atom and averaged over about 0.1 eV, is highest (9.90) at −0.70 eV. It stays above half of that from −0.78 to −0.58 eV. Within 1.5 eV of the Fermi level it is lowest (0.30) at +1.05 eV.", "The remaining notes are on the crystal's structure and ground state.", "Learned potentials relaxed some other structures of this formula and put them higher, and DFT didn't calculate them, so one may still be lower.", "The magnetic order is undecided, since the lowest states are too close to rank with confidence. DFT often gives a metal weak moments that the real one lacks, so this one's may not be real."]}, "run_times": {"this_property": ["Our DFT code, r²SCAN single point with density of states (16 atoms, 6×6×6 k-mesh, 11×11×11 k-mesh for the density of states, spin-polarised): 3.8 min on 16 vCPUs (AMD EPYC)."]}}